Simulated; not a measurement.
{"layers_of": "OH", "formula": "HO", "series": "Only the coverage changes.", "face": "θ-CuAl₂(101)", "about": "Part of a network of reactions for the thermal atomic layer deposition of CuAl2 on itself. The slab was cut from the crystal at rev-vdW-DF2's lattice (a = 6.044, c = 4.870 Å), and is 6.3 Å thick, with its lowest 42% of atoms held and Al and Cu outermost. In rev-vdW-DF2 its surface energy is 20% above that of the lowest face that was tried, (001), at chemical potentials midway between those of the film's equilibria with its two neighbouring solids. In rev-vdW-DF2's tests of this slab with Cl, CO and an adatom, a finer k-mesh than the energies' moved an energy of adsorption by up to 0.03 eV (2.5%), a wider cell (where the site was the same) by 0.01 eV (1.1%), and more held layers by 0.11 eV (10.4%), where the percentages are of those energies' mean size. By rev-vdW-DF2's static energies this ending would take up more Al even at the film's Al-poor limit, so a lone fragment here binds to a face that would probably be partly covered. The film is taken to be this form of the crystal, though it may grow in another, or be amorphous.", "method": "Plane-wave PAW DFT in our DFT code. rev-vdW-DF2 made the structures and vibrations, from starts that learned potentials proposed, and r²SCAN+rVV10, optB88-vdW and RPBE are single points on those structures. optB88-vdW is close kin to rev-vdW-DF2, so their agreement shows little. RPBE has no dispersion, so it binds large fragments too weakly, to the slab and to each other. A star marks what is adsorbed. Energies are electronic, with no zero-point energy unless they say so. PET-MAD ran with D3 dispersion. The slab is Al48Cu24, with its lowest 30 atoms held, in a cell of 1.41 nm² by 22.5 Å, with a dipole correction. Its k-mesh is 2×2 shifted for structures and 3×3 shifted for energies, which are extrapolated from a Gaussian smearing of 0.2 eV. Each energy had a search for lower electronic states. rev-vdW-DF2's also tested for a magnet, and the other methods have spin only where it found one. Each layer is the lowest that was found with every copy whole and touching the slab, and with no atom of the slab over about 1.8 Å from its site. It has to repeat with the cell, so an order that doesn't fit is missed. Copies may not come within bonding distance, of about 1.25 single bonds, except by metal, Si or B atoms, or as bare P. Nothing here tests a layer against breaking up, or against a compound of the film.", "known_errors": ["Against 9 binding energies of H, O and small molecules on Ru, Rh and Ir, derived from measurements, the mean absolute error was 0.33 eV (29% of the mean size) in rev-vdW-DF2, 0.49 (43%) in r²SCAN+rVV10, 0.33 (29%) in optB88-vdW and 0.29 (25%) in RPBE. In rev-vdW-DF2, all of them were too strong. RPBE's error is mostly that of NH₃ and two alkanes, which it binds too weakly or not at all. In rev-vdW-DF2, 7 differences between them of over 0.2 eV (0.61 on average) were 25% off, and 100% had the right sign. So rev-vdW-DF2 missed our pass mark (0.2 eV and 25%, with differences under 50% off and 85% right in sign). Trends between faces are barely tested. No measured case had a halogen, a precursor or a large ligand, or was on Mo or a compound.", "Against the 7 densest layers seen in vacuum on Ru and Rh, the mean absolute error was 0.10 of a layer (17% of the mean size) in rev-vdW-DF2, 0.14 (23%) in r²SCAN+rVV10, 0.10 (17%) in optB88-vdW and 0.08 (14%) in RPBE. Ours end where one more molecule binds by under 30 kT, partly at assumed temperatures, and Cl's and Br's were 56% and 31% too dense in rev-vdW-DF2, though slow sticking may limit the measured ones. Against 2 measured falls of binding with coverage on Ru, the mean absolute error was 0.18 eV (41% of the mean size) in rev-vdW-DF2, 0.15 (34%) in r²SCAN+rVV10, 0.18 (40%) in optB88-vdW and 0.07 (16%) in RPBE. So rev-vdW-DF2 met our pass mark (20% in the layers, and 0.2 eV and 50% in the falls). No measured case was of a large ligand, or on Mo or a compound.", "For 42 random fragments and faces, a search twice as long from another seed differed by 0.010 eV a copy on average over 216 counts (4% of their mean change with coverage), and 0.24 at worst, where no atom of the slab had moved by over 0.8 Å. Where one had, it was 0.037 eV a copy on average over 69 counts (11% of their mean change with coverage), and 0.23 at worst.", "In 54 random cases with no spin in the narrower cells, VASP's r²SCAN+rVV10 gave the changes in a copy's mean energy with coverage within 0.011 eV of this program's on average (2.4% of their mean size), and 0.05 eV at worst."], "search": "At each count the learned potential PET-MAD began 64 to 128 relaxations, of ordered and random arrangements and of changes to the lowest. Another learned potential also ranked the lowest, with short anneals. DFT relaxed up to 5 of each count, and a lower one may exist.", "reaction": "H2O(g) → OH* + 0.5 H2(g)", "how_to_read": "A further copy's energy is the mean for those added since the row before. Structures have z from the clean slab's highest atom. Distances between copies leave out H. Only the last listed copy vibrates, with everything else still, and it needn't be a typical one.", "clean_face_in_rev-vdW-DF2": {"sides_Å": [[12.09, 0.0], [-3.02, 11.64]], "repeats_of_its_smallest_cell": 6, "work_function_eV": 4.6, "highest_atoms_Å": "Cu -0.02 5.92 -2.20; Cu 6.03 5.92 -2.20; Cu 3.01 2.04 -2.20; Cu 9.05 2.04 -2.20; Cu 9.05 9.81 -2.20; Cu 3.01 9.81 -2.20; Al 10.03 4.37 -1.84; Al 3.99 4.37 -1.84; Al 0.96 0.49 -1.84; Al 7.01 0.49 -1.84; Al 7.01 8.26 -1.84; Al 0.96 8.26 -1.84; Al 2.02 5.88 -0.70; Al 8.06 5.88 -0.70; Al 5.04 2.00 -0.70; Al 11.09 1.99 -0.70; Al -1.00 9.76 -0.70; Al 5.04 9.76 -0.70; Cu 0.02 4.31 -0.32; Cu 6.06 4.31 -0.31; Cu 3.04 0.43 -0.31; Cu 9.08 0.42 -0.32; Cu 9.08 8.19 -0.32; Cu 3.04 8.19 -0.32; Al 4.68 6.40 0.00; Al -1.36 6.40 0.00; Al 7.71 2.52 0.00; Al 1.66 2.52 0.00; Al 1.66 10.29 0.00; Al 7.71 10.28 0.00"}, "layers": [{"copies": 1, "per_nm²": 0.7, "each_further_copy_eV": {"rev-vdW-DF2": -1.19, "r²SCAN+rVV10": -1.37, "optB88-vdW": -1.27, "RPBE": -0.86, "range": "0.51 eV, 43% of their mean size (0.18 eV without RPBE)", "signs": "agree"}, "in_rev-vdW-DF2": {"copies_by_their_bonds": {"O to 1 Al and 1 Cu": 1}, "bonds_to_the_slab_Å": {"O–Al": "1.78", "O–Cu": "2.16"}, "mean_bader_charge_e": -0.81, "work_function_eV": 4.39, "largest_move_of_a_slab_atom_Å": 0.28, "the_last_copy's_wavenumbers_cm-1": "105 209 376 538 686 3693", "structure_Å": "O 2.49 9.57 1.21; H 2.03 9.31 2.03"}}, {"copies": 3, "per_nm²": 2.1, "mean_of_all_copies_eV": {"rev-vdW-DF2": -1.25, "r²SCAN+rVV10": -1.35, "optB88-vdW": -1.36, "RPBE": -0.83}, "in_rev-vdW-DF2": {"copies_by_their_bonds": {"O to 2 Al": 2, "O to 1 Al": 1}, "bonds_to_the_slab_Å": {"O–Al": "1.81 to 1.95"}, "to_the_nearest_other_copy_Å": "2.78 to 3.09", "mean_bader_charge_e": -0.91, "work_function_eV": 4.02, "largest_move_of_a_slab_atom_Å": 0.89, "the_last_copy_is_bonded": "O to 1 Al", "the_last_copy's_wavenumbers_cm-1": "166 177 387 483 672 3681", "structure_Å": "O -0.47 8.54 0.65; H 0.44 8.72 1.02; O 9.29 10.48 1.25; H 9.40 11.18 1.92; O 2.07 9.53 1.18; H 2.46 9.66 2.07"}}, {"copies": 6, "per_nm²": 4.3, "mean_of_all_copies_eV": {"rev-vdW-DF2": -1.27, "r²SCAN+rVV10": -1.36, "optB88-vdW": -1.38, "RPBE": -0.87}, "in_rev-vdW-DF2": {"copies_by_their_bonds": {"O to 2 Al": 4, "O to 1 Al and 1 Cu": 1, "O to 1 Al": 1}, "bonds_to_the_slab_Å": {"O–Al": "1.79 to 1.92", "O–Cu": "2.16"}, "to_the_nearest_other_copy_Å": "2.82 to 3.10", "mean_bader_charge_e": -0.92, "work_function_eV": 3.9, "largest_move_of_a_slab_atom_Å": 0.91, "the_last_copy_is_bonded": "O to 1 Al", "the_last_copy's_wavenumbers_cm-1": "125 176 292 494 692 3694", "structure_Å": "O -0.69 8.28 0.97; H 0.29 8.29 1.10; O 9.63 10.80 1.24; H 9.98 11.69 1.53; O 5.34 8.51 0.62; H 6.31 8.52 0.82; O 3.28 10.55 1.26; H 3.42 11.34 1.83; O 5.26 5.68 1.17; H 4.73 5.36 1.92; O 1.94 1.62 1.34; H 2.55 1.88 2.04"}}, {"copies": 9, "per_nm²": 6.4, "mean_of_all_copies_eV": {"rev-vdW-DF2": -1.3, "r²SCAN+rVV10": -1.42, "optB88-vdW": -1.41, "RPBE": -0.9}, "in_rev-vdW-DF2": {"copies_by_their_bonds": {"O to 2 Al": 6, "O to 1 Al": 3}, "bonds_to_the_slab_Å": {"O–Al": "1.75 to 1.94"}, "to_the_nearest_other_copy_Å": "2.69 to 3.20", "mean_bader_charge_e": -0.91, "work_function_eV": 3.61, "largest_move_of_a_slab_atom_Å": 1.85, "the_last_copy_is_bonded": "O to 2 Al", "the_last_copy's_wavenumbers_cm-1": "221 321 448 862 1031 3143", "structure_Å": "O 2.29 4.29 1.27; H 3.25 4.51 1.42; O 2.93 10.10 1.13; H 3.00 10.62 1.95; O 7.92 4.55 0.84; H 8.50 4.59 1.63; O 5.09 8.31 0.55; H 6.06 8.36 0.68; O 4.72 5.50 1.27; H 5.40 5.61 1.95; O 7.93 2.00 1.69; H 8.35 1.12 1.71; O 0.15 6.66 1.42; H 0.38 7.51 1.84; O 1.82 1.48 1.40; H 2.36 1.68 2.19; O -2.40 10.70 1.19; H -2.07 11.60 1.48"}}, {"copies": 12, "per_nm²": 8.5, "mean_of_all_copies_eV": {"rev-vdW-DF2": -1.33, "r²SCAN+rVV10": -1.43, "optB88-vdW": -1.46, "RPBE": -0.9}, "in_rev-vdW-DF2": {"copies_by_their_bonds": {"O to 2 Al": 10, "O to 1 Al": 2}, "bonds_to_the_slab_Å": {"O–Al": "1.80 to 2.01"}, "to_the_nearest_other_copy_Å": "2.57 to 2.80", "mean_bader_charge_e": -0.93, "work_function_eV": 3.27, "largest_move_of_a_slab_atom_Å": 1.2, "the_last_copy_is_bonded": "O to 2 Al", "the_last_copy's_wavenumbers_cm-1": "225 254 354 434 800 3599", "structure_Å": "O 5.94 9.35 1.11; H 5.92 8.39 1.34; O -0.07 9.44 1.11; H -0.03 8.47 1.35; O 9.16 2.73 1.39; H 9.29 2.32 2.27; O 2.30 3.01 1.56; H 3.05 2.40 1.75; O 5.88 6.56 1.29; H 5.81 6.18 2.19; O -0.06 6.67 1.35; H 0.01 6.28 2.24; O 8.98 5.48 1.26; H 9.01 4.50 1.46; O 2.97 10.62 1.37; H 3.15 11.53 1.79; O 6.84 1.35 2.11; H 6.17 1.90 2.55; O 2.91 5.41 0.88; H 2.80 4.43 1.19; O -0.22 1.55 0.89; H -0.21 0.59 1.14; O 8.90 10.51 1.25; H 8.87 10.20 2.18"}}, {"copies": 15, "per_nm²": 10.7, "mean_of_all_copies_eV": {"rev-vdW-DF2": -1.26, "r²SCAN+rVV10": -1.38, "optB88-vdW": -1.38, "RPBE": -0.81}, "in_rev-vdW-DF2": {"copies_by_their_bonds": {"O to 2 Al": 7, "O to 1 Al": 6, "O to 3 Al": 1, "O to 2 Al and 1 Cu": 1}, "bonds_to_the_slab_Å": {"O–Al": "1.79 to 2.07", "O–Cu": "2.19"}, "to_the_nearest_other_copy_Å": "2.55 to 2.87", "mean_bader_charge_e": -0.9, "work_function_eV": 3.55, "largest_move_of_a_slab_atom_Å": 1.14, "the_last_copy_is_bonded": "O to 2 Al and 1 Cu", "the_last_copy's_wavenumbers_cm-1": "246 346 404 497 889 3542", "structure_Å": "O 8.05 4.45 1.10; H 8.97 4.54 1.55; O 6.44 9.01 -0.26; H 6.17 8.25 0.34; O 1.53 1.44 1.37; H 2.16 1.64 2.09; O 0.23 9.12 0.72; H 0.37 8.18 1.01; O 3.95 5.25 2.11; H 4.60 4.69 2.57; O 7.40 9.06 2.15; H 8.02 9.06 2.89; O -2.33 10.34 1.39; H -2.15 11.31 1.56; O 1.90 4.25 0.82; H 2.72 4.39 1.41; O 10.42 4.92 1.88; H 10.93 4.09 1.90; O 6.32 6.81 1.33; H 6.67 7.56 1.92; O 0.43 6.53 1.23; H 0.57 6.19 2.13; O 8.22 1.64 1.34; H 7.56 1.24 1.94; O 2.61 10.85 1.33; H 3.31 10.22 1.57; O 6.12 1.08 -0.35; H 6.08 0.34 0.38; O 10.53 0.03 0.79; H 10.11 0.35 1.61"}}, {"copies": 16, "per_nm²": 11.4, "mean_of_all_copies_eV": {"rev-vdW-DF2": -1.24, "r²SCAN+rVV10": -1.35, "optB88-vdW": -1.35, "RPBE": -0.78}, "in_rev-vdW-DF2": {"copies_by_their_bonds": {"O to 2 Al": 6, "O to 1 Al": 6, "O to 3 Al": 2, "O to 1 Al and 1 Cu": 2}, "bonds_to_the_slab_Å": {"O–Al": "1.77 to 2.00", "O–Cu": "2.06"}, "to_the_nearest_other_copy_Å": "2.50 to 2.82", "mean_bader_charge_e": -0.88, "work_function_eV": 3.43, "largest_move_of_a_slab_atom_Å": 1.48, "the_last_copy_is_bonded": "O to 2 Al", "the_last_copy's_wavenumbers_cm-1": "169 377 408 440 900 3595", "structure_Å": "O 7.87 4.14 1.04; H 8.54 4.26 1.75; O 6.59 8.82 -0.31; H 6.59 8.13 0.43; O 0.31 8.88 -0.39; H 0.31 8.13 0.29; O 4.26 5.55 2.24; H 4.81 4.84 2.61; O 1.99 1.95 1.15; H 1.56 2.31 1.95; O 8.29 10.33 1.55; H 7.75 10.77 2.23; O -1.20 10.46 0.83; H -2.01 10.77 1.30; O 0.03 1.09 -0.31; H 0.75 1.42 0.34; O 2.16 4.63 1.15; H 2.92 4.95 1.77; O 10.22 5.34 2.53; H 10.62 5.33 3.41; O 0.50 6.92 1.46; H 0.96 7.71 1.91; O 6.54 6.64 1.15; H 6.73 6.61 2.10; O 1.83 9.13 1.90; H 2.69 8.85 2.25; O 7.24 1.62 1.81; H 7.48 0.68 1.76; O 11.16 3.07 1.14; H 10.67 3.65 1.77; O 4.71 -0.02 0.73; H 4.57 0.13 1.69"}}, {"copies": 17, "per_nm²": 12.1, "mean_of_all_copies_eV": {"rev-vdW-DF2": -1.28, "r²SCAN+rVV10": -1.4, "optB88-vdW": -1.4, "RPBE": -0.81}, "in_rev-vdW-DF2": {"copies_by_their_bonds": {"O to 2 Al": 8, "O to 1 Al": 6, "O to 1 Al and 1 Cu": 2, "O to 3 Al": 1}, "bonds_to_the_slab_Å": {"O–Al": "1.77 to 2.05", "O–Cu": "2.08 to 2.10"}, "to_the_nearest_other_copy_Å": "2.51 to 2.85", "mean_bader_charge_e": -0.88, "work_function_eV": 3.2, "largest_move_of_a_slab_atom_Å": 1.26, "the_last_copy_is_bonded": "O to 1 Al and 1 Cu", "the_last_copy's_wavenumbers_cm-1": "229 288 511 764 891 3474", "structure_Å": "O 6.45 8.89 -0.19; H 6.46 8.16 0.51; O 0.18 0.97 -0.36; H 0.90 1.31 0.29; O 6.39 6.65 1.22; H 6.64 6.63 2.16; O 2.10 1.92 1.15; H 1.58 2.29 1.88; O 0.10 8.74 -0.53; H 0.62 8.84 0.33; O 4.14 10.43 1.24; H 4.38 11.39 1.48; O 7.55 1.42 1.54; H 7.79 1.81 2.39; O 11.30 2.98 1.06; H 10.75 3.58 1.60; O 0.31 6.71 1.55; H 0.51 7.63 1.85; O 1.59 9.20 1.65; H 2.27 8.53 1.88; O 10.06 5.16 2.20; H 10.43 5.22 3.10; O 4.69 0.30 0.87; H 4.13 0.48 1.66; O 4.11 5.54 2.38; H 4.66 4.85 2.78; O 7.83 4.16 1.04; H 8.64 4.36 1.60; O 2.08 4.59 1.13; H 2.76 4.89 1.83; O 8.31 10.35 1.58; H 7.77 10.77 2.26; O 10.95 10.42 0.86; H 10.18 10.80 1.35"}}], "denser_layers": "With 18 copies PET-MAD's relaxations left no such layer: one of the slab's atoms left its site (39 starts); two copies came within bonding distance (23 starts); a copy broke up (2 starts). DFT didn't try that count. So the last row is where the search ended, and a real layer may saturate before or after it.", "unevenness": "In rev-vdW-DF2 these counts lie above patches of a thinner and a denser layer: 3 (0.26 eV a cell), 6 (0.41 eV a cell), 9 (0.27 eV a cell), 15 (0.47 eV a cell), 16 (0.82 eV a cell). Either the copies gather into islands, or the denser layer rebuilds the face, or the cell or the search missed a lower arrangement.", "lower_structures": ["In rev-vdW-DF2, with 15 in the cell, a start in which two copies came within bonding distance ended 1.26 eV a cell lower, so that layer is at best metastable.", "In rev-vdW-DF2, with 16 in the cell, a start in which one of the slab's atoms left its site ended 4.49 eV a cell lower, so that layer is at best metastable.", "In rev-vdW-DF2, with 17 in the cell, a start in which two copies came within bonding distance ended 0.64 eV a cell lower, so that layer is at best metastable."], "doubts": ["Some of these results are doubtful; see the notes after them."], "notes_on_the_results": {"doubts": ["With 3, 6, 9, 12, 15, 16, 17 in the cell, atoms of the slab move by up to 1.9 Å, which the listed structures don't show. So those energies include a lifting of atoms or a rebuilding of the face, which wasn't searched for itself. They can lie several eV a cell above the lowest, so no further copy's energy is listed between such a row and the next."]}, "run_times": ["a search for a fragment's layers with the learned potential PET-MAD (108 atoms): 5,498 s on 16 vCPUs (AMD EPYC).", "anneals by molecular dynamics, and relaxations with a learned potential, and not DFT, 8 runs (74 to 106 atoms): 103 to 149 s each on one shared H100.", "relaxations with a learned potential, and not DFT, 8 runs (74 to 106 atoms): 1 to 4 s each on one shared H100.", "rev-vdW-DF2 relaxation of a slab in our DFT code, 35 runs (72 to 106 atoms): 49 to 910 s each on 16 vCPUs (AMD EPYC, Intel Xeon).", "rev-vdW-DF2 single point on a slab in our DFT code, with a search for lower electronic states, 10 runs (72 to 106 atoms): 18 to 741 s each on 16 vCPUs (AMD EPYC, Intel Xeon).", "r²SCAN+rVV10 single point on a slab in our DFT code, with a search for lower electronic states, 9 runs (72 to 106 atoms): 99 to 374 s each on 16 vCPUs (AMD EPYC, Intel Xeon).", "optB88-vdW single point on a slab in our DFT code, with a search for lower electronic states, 9 runs (72 to 106 atoms): 28 to 215 s each on 16 vCPUs (AMD EPYC, Intel Xeon).", "RPBE single point on a slab in our DFT code, with a search for lower electronic states, 9 runs (72 to 106 atoms): 21 to 91 s each on 16 vCPUs (AMD EPYC, Intel Xeon).", "rev-vdW-DF2 force constants of an adsorbate by finite differences in our DFT code, 8 runs (74 to 106 atoms): 209 to 455 s each on 16 vCPUs (AMD EPYC, Intel Xeon)."]}